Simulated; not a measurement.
{"formula": "Pb2TmSbO6", "space_group": "C2/m", "property": "lattice thermal conductivity", "of": {"temperature_K": 300}, "method": {"name": "harmonic phonons by finite displacements in r²SCAN", "program": "Our DFT code for the forces and phonopy 4.13 for the interpolation, with our own scripts for the force constants and sums", "known_error": "In our tests of r²SCAN, 11 of 136 crystals with a measured structure had an imaginary mode, and in 7 crystals whose lowest mode was at 20i to 73i cm⁻¹, VASP's lay within 9 cm⁻¹ of it."}, "notes": ["Wavevectors q are in the reciprocal axes of the conventional cell.", "The vibrations are calculated without spin–orbit coupling, which can shift them with such heavy atoms.", "Our tests of these vibrations against measurement had no crystal with a partly filled 4f shell in the core.", "The remaining notes are on the crystal's structure and ground state.", "A real form can lie above another if it is made at high pressure or temperature. DFT can also misrank two forms, as r²SCAN puts rutile above anatase, and hcp Co above bcc.", "Tm is calculated as trivalent, with its 4f electrons held in the core, so their moment and levels are left out. Its PAW file is pslibrary's, regenerated with an added f projector that was set by agreement with VASP.", "Tm's empty 4f level may really lie below the conduction band, and narrow the gap.", "The gap in r²SCAN is usually too narrow, unless a real 4f level lies inside it.", "With spin–orbit coupling a gap in r²SCAN is usually too narrow, so it needn't be nearer the real one than the gap without.", "The ground state's values with spin–orbit coupling are our DFT code's without it, plus the changes that VASP finds in r²SCAN, since our DFT code can't add it with our PAW files that hold 4f electrons in the core."], "caution": "Some of these results are doubtful; see the notes after them.", "values": {"conductivity_W_per_m_K": null}, "structure": {"cell": {"a": 10.004, "b": 5.821, "c": 5.889, "beta": 125.11}, "sites": [["Pb", "4i", 0.2466, 0, 0.7281], ["Tm", "2a", 0, 0, 0], ["Sb", "2d", 0, 0.5, 0.5], ["O", "4i", 0.264, 0, 0.1956], ["O", "8j", 0.0431, 0.2593, 0.3083]], "relaxed_in": "r²SCAN", "starting_structure": "a calculated one from the Materials Project"}, "ground_state": {"method": "r²SCAN", "program": "our DFT code", "energy_above_hull_meV_per_atom": 24, "magnetic_order_without_4f_moments": "none"}, "notes_on_the_results": {"notes": ["No conductivity was calculated, since the Boltzmann equation needs every phonon to be real.", "There are imaginary modes at 4 of the 6 wavevectors that were calculated. The lowest calculated mode is 65i cm⁻¹ at q = (1, 0, 1/2). It has 55% of its kinetic energy on O and 44% on Pb, and moves the atoms mostly along b. O moves furthest. So the crystal would distort at 0 K, unless zero-point motion prevents it. Heat can make such a structure stable, which harmonic phonons can't show.", "The remaining notes are on the crystal's structure and ground state.", "Another structure of this formula, one from the Materials Project in space group C2/c, lies 7 meV per atom below the crystal.", "The ground state's band edges weren't searched for again with spin–orbit coupling, so its gap with that may be too wide."]}, "run_times": {"this_property": ["Our DFT code, r²SCAN single point, 23 runs (10 atoms, 128 k-points): 12 to 20 s each on 4 vCPUs (AMD EPYC), summing to 7.0 min.", "Our DFT code, r²SCAN single point, 62 runs (20 atoms, 64 k-points): 8 to 25 s each on 16 vCPUs, summing to 13 min.", "Our DFT code, r²SCAN DFPT permittivity and Born charges with their ground state (10 atoms, 5×5×5 k-mesh, 6×6×6 k-mesh for the field's response in a reduced basis, 640-point k-mesh for the sum of the electric susceptibility): 2.3 min on 16 vCPUs (AMD EPYC).", "phonopy, phonon spectrum and thermal properties from given force constants (10 atoms): 7 s on 4 vCPUs (AMD EPYC).", "phonopy, phonon density of states from given force constants (10 atoms): 3 s on 4 vCPUs (AMD EPYC).", "Together these used 4.4 vCPU-hours."]}}